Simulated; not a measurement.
{"formula": "K2Zr(IO3)6", "space_group": "R-3", "property": "refractive index and optical absorption", "method": {"name": "r²SCAN by independent particles, moved to HSE06's gap, without excitons, local fields, phonons or spin–orbit coupling", "program": "dft", "known_error": "In our tests on 54 crystals with direct gaps over 1.2 eV, it missed the refractive index measured below the gap by 3% on average, while Abbe numbers were about a quarter too high, and absorption near the edge was often only half the measured."}, "notes": ["If p, d or f levels of I form a band edge, spin–orbit coupling mixes them, which can brighten a weak or forbidden transition, though not one that parity forbids.", "Coordinates of k are in the reciprocal axes of the conventional cell.", "The remaining notes are on the crystal's structure and ground state.", "The gap in r²SCAN is typically 20 to 30% too narrow, by our tests."], "caution": "Some of these results are doubtful; see the notes after them.", "structure": {"cell": {"a": 11.453, "c": 11.488}, "sites": [["K", "6c", 0, 0, 0.3277], ["Zr", "3a", 0, 0, 0], ["I", "18f", 0.0094, 0.3936, 0.7814], ["O", "18f", 0.0498, 0.5772, 0.3555], ["O", "18f", 0.0538, 0.1625, 0.1115], ["O", "18f", 0.0738, 0.552, 0.1166]], "relaxed_in": "r²SCAN", "starting_structure": "a calculated one from the Materials Cloud three-dimensional crystals database, as copied in the data set Massive Atomic Diversity"}, "values": {"refractive_index_at_long_wavelengths": 1.97, "electronic_permittivity": 3.88, "refractive_index_at_589_nm": 2.02, "refractive_index_at_589_nm_by_polarisation": {"across c": 1.99, "along c": 2.08}, "birefringence_at_long_wavelengths": 0.077, "birefringence_at_589_nm": 0.081, "abbe_number": 26, "onset_of_direct_absorption_at_1_per_μm_eV": 4.97, "onset_above_band_gap_eV": 0.23, "onset_of_direct_absorption_at_10_per_μm_eV": 4.99, "direct_absorption_at_589_nm_per_μm": 0, "efficiency_of_an_ideal_solar_cell_0.5_μm_thick_by_direct_absorption_percent": 0.0}, "ground_state": {"method": "r²SCAN", "program": "dft", "energy_above_hull_meV_per_atom": 0, "magnetic_order": "none"}, "notes_on_the_results": {"notes": ["Every transition is moved up by 0.92 eV, which makes the least direct gap 4.97 eV, as in HSE06. The band gap in HSE06 is 4.74 eV, and without phonons nothing is absorbed between the two.", "The transition across r²SCAN's least direct gap, at a point near k = (0.33, 0.5, 0.08), is weak: its Kane energy 2|p|²/m is 0.43 eV, as a mean over polarisations (0.55 across c and 0.19 along c). The first transition at that point whose mean Kane energy is 1 eV or more lies 0.21 eV higher. But absorption is strong just above that gap, so the transition across the least direct gap doesn't describe the edge.", "Up to 12 eV, the mean ε₂, smoothed, has peaks of 4.5 at 5.4 eV, 5.2 at 6.8 eV and 3.4 at 9.4 eV.", "Spin–orbit coupling, which is left out, narrows the least direct gap by 0.08 eV, and may move the onsets by as much.", "The onsets share the error of HSE06's gap. In our tests on crystals other than halides to which it gave 4 to 6 eV, HSE06 missed 14 measured band gaps by 0.4 eV on average, nearly always too narrow, and 28 edges of absorption by as much, either way."]}, "run_times": {"this_property": ["HSE06 single point with band energies (27 atoms, 3×3×3 k-mesh, bands at 4 k-points): 53 s on 16 vCPUs (AMD EPYC).", "r²SCAN single point with independent-particle optics, 2 runs (27 atoms, 54 k-points): 53 s (1 k-point for the optics, 55 empty bands) and 20 min (94 empty bands) on 4 vCPUs (AMD EPYC).", "Together these used 97 vCPU-minutes."]}}